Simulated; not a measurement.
{"formula": "AuGeP", "space_group": "R3m", "property": "Mössbauer parameters", "of": {"nucleus": "197Au"}, "method": {"name": "r²SCAN", "program": "dft", "known_error": "Those of linear gold(I) were 11 to 38% too small, and those of square-planar gold(III) up to 1.9 mm/s off, most of all where the measured one is near zero."}, "notes": ["Spin–orbit coupling is left out, which can move the gradients at and beside Au. In our tests it moved some heavy elements' by next to nothing, and Bi's in Bi₂Se₃ by over half.", "The line was fitted to shifts from −1.47 to +2.45 mm/s, so one outside that range may be further off.", "The remaining notes are on the crystal's structure and ground state.", "With spin–orbit coupling a gap in r²SCAN is usually too narrow, so it needn't be nearer the real one than the gap without."], "caution": "The crystal's structure or ground state is in some doubt; see the notes after the results.", "structure": {"cell": {"a": 3.599, "c": 17.493}, "sites": [["Au", "3a", 0, 0, 0], ["Ge", "3a", 0, 0, 0.1384], ["P", "3a", 0, 0, 0.8667]], "relaxed_in": "r²SCAN", "starting_structure": "a guess, made by putting other elements into another crystal's structure, and relaxing or resizing it with learned potentials"}, "values": {"sites": {"Au": {"isomer_shift_mm_per_s": null, "quadrupole_splitting_mm_per_s": -6.24, "Vzz_1e21_V_per_m2": -58.8, "asymmetry": 0, "Vzz_axis": "along c (along its bonds to Ge and P)"}}}, "ground_state": {"method": "r²SCAN", "program": "dft", "energy_above_hull_meV_per_atom": 52, "magnetic_order": "none"}, "notes_on_the_results": {"notes": ["The parameters are for atoms at rest. Velocities are for the γ ray of 77.3 keV. The splitting has the sign of eQVzz, for the ground level's tabulated quadrupole moment Q of +547 mb (Stone, IAEA, INDC(NDS)-0833, 2021).", "At Au the isomer shift comes out as +3.33 mm/s.", "By Löwdin's projections in the DFT code, Au's d orbitals hold 9.71 electrons, and dxy + dx²−y² − (dxz + dyz)/2 − dz² is +0.20, with z along the axis of Vzz. These counts move charge from anions to cations, so they compare only between sites with like neighbours, and to about 0.03 electron. A positive imbalance makes Vzz more positive, but uneven p orbitals, which aren't counted, often outweigh it.", "The isomer shift is against a source in Pt, from the density at the nucleus by a straight line that is fitted to the measured shifts of 12 sites. It misses those by nearly a fifth of their range, so the shift isn't given as a value.", "The remaining notes are on the crystal's structure and ground state.", "The crystal lies 52 meV per atom above another structure of this formula, one from our own calculations in space group Cc.", "At its size, the gap in r²SCAN is typically 20 to 40% too narrow, by our tests, and can be under half the real one."]}, "run_times": {"this_property": ["r²SCAN single point with electric field gradients (3 atoms, 784 k-points): 9 s on 4 vCPUs (Intel Xeon).", "r²SCAN single point (3 atoms, 784 k-points): 8 s on 4 vCPUs (AMD EPYC).", "Together these used 68 vCPU-seconds."]}}